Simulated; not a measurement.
{"pair": "Sn–Hf", "atomic_numbers": [50, 72], "series": ["Short-range repulsion between Sn and another atom", "Short-range repulsion between Hf and another atom"], "about": "The energy of two neutral atoms as they're pushed together, over that of the separate atoms in the same method. It sets how an ion scatters and slows in plasma etching, sputtering and implantation. Each value is that of the lowest electronic state found with the nuclei at rest. A real collision can be too fast to stay in that state, and can eject electrons, and in a solid the neighbours change the last few eV.", "method": "All-electron calculations in PySCF, spin-unrestricted, with scalar relativity (spin-free X2C), Gaussian nuclei, density fitting and no spin–orbit coupling. The basis is Dyall's uncontracted all-electron triple-zeta one, to which we added even-tempered diffuse functions, and d and f functions in its gaps. It has no counterpoise correction. Of the functionals, r²SCAN is the main one, and only ωB97M-V has a term for dispersion.", "search": "At each distance r²SCAN searched the spins and the numbers of filled σ, π, δ and φ orbitals, in the like double-zeta basis, with real orbitals and the symmetry C2v. It moved one electron at a time, tried the neighbouring distances' configurations and orbitals, and tried opposite spins on the two atoms. The other methods ranked up to twelve of its configurations within 2 eV of its lowest, in that basis. Its own lowest few and each of theirs were then run in the triple-zeta basis, where each method gives its lowest. They all start from r²SCAN's orbitals, so they can miss a state that it puts higher or lacks, as where Hartree–Fock would part the two spins further, or slide into another of the same symmetry. No solution's stability was tested, so one may be a saddle point, and too high. For each free atom, up to eight within 2 eV were run in every method. A d-block atom was also run from every high-spin filling of its s and d orbitals, and of their hybrids. Under about 100 eV, Hartree–Fock then made a like search of its own for the pair, and gives the lower of its two results. MP2 and CCSD(T) weren't run on that search's states.", "correlated_methods": "CCSD(T) is unrestricted MP2 in the triple-zeta basis, plus the difference between CCSD(T) and MP2 in the double-zeta one, without its highest empty orbitals. For the pair it's the lowest over the configurations that are lowest in r²SCAN, ωB97M-V or MP2. A run with an amplitude over 0.6 has broken down, and isn't counted, for the pair or for an atom. CCSD(T) also needs the same Hartree–Fock determinant in both bases. So under 100 eV it isn't given where a jump in the difference between their MP2 correlation energies suggests otherwise, as at about 0.2% of points. MP2 and CCSD(T) correlate the outer 38 of the 122 electrons, and are given only at distances where a gap still lies between those and the rest. In MP2 tests of four heavy pairs that freeze shallow shells, that raised the repulsion by up to 4% at 20 to 110 eV, and by up to 16% at a few eV.", "formulas": "ZBL, Kr–C and Molière aren't calculations of this pair. They're the general screened Coulomb formulas that simulators of sputtering and implantation use, with the last two on Firsov's screening length, as in SDTrimSP's manual (Mutzke et al., report IPP 2019-02).", "numerical_checks": "A sample of 89 pairs was searched again, about twice as widely. Atoms with open d shells are the hardest to search, and there is one such atom in 39 of those pairs, and two in 14. Of the sample's 1845 distances, the second search was over 0.05 eV lower at 5 (at worst by 0.08 eV, for Mg–La at 2.2 Å, or 4% of its energy of 2.11 eV), and the first at 4 (at worst by 0.12 eV, for Br–Zr at 2 Å, or 7.1% of its energy of -1.67 eV). At 24 test geometries of 12 pairs, a much finer grid, exact integrals on the same density, and dropping fewer nearly dependent functions each moved r²SCAN's repulsion by at most 0.004 eV, and at most 0.7%.", "lab_check": "This sort of pair hasn't been checked against measurements, which we have only for pairs of noble gases. Pairs of noble gases missed our check against 26 curves of 14 pairs, which were fitted to the scattering of fast beams between 1954 and 1974, and mostly come from one review (Leonas, Sov. Phys. Usp. 15, 266 (1973)). At the middles of those curves, from 0.4 to 78 eV, r²SCAN's closest approach is off by a mean 5.4% (the mark was 5%, the signed mean is +3.7% and the worst 13%), CCSD(T)'s by 5.4% and the ZBL formula's by 9.7%. In its changes between pairs, of a mean 0.61 Å, r²SCAN is off by 21% (the mark was a third), with the right sign in 219 of the 222 over 0.1 Å.", "doubts": ["All the methods lack spin–orbit coupling, which is strong in Hf. In rough tests of six pairs with W, Pt, Pb or Bi (smeared r²SCAN without spin, in the double-zeta basis), it raised the repulsion by 8 to 48% at 2 to 5 eV, and moved it by up to 5% near 35 eV, and by at most 0.6% over 200 eV. So the last few eV are probably too low, and the free atom's spin needn't be the real one's."], "free_atoms_in_r²SCAN": {"Sn": {"spin": 2, "highest_filled_level_eV": -4.41}, "Hf": {"spin": 2, "highest_filled_level_eV": -3.78}}, "energies_eV": [{"distance_Å": 0.4, "r²SCAN": 7992.1, "LDA": 7972.0, "PBE0": 7986.9, "ωB97M-V": 7992.1, "Hartree–Fock": 7998.1, "ZBL": 8783.8, "Kr–C": 7713.8, "Molière": 9313.4}, {"distance_Å": 0.45, "r²SCAN": 5498.9, "LDA": 5483.8, "PBE0": 5495.2, "ωB97M-V": 5499.2, "Hartree–Fock": 5501.9, "ZBL": 6193.0, "Kr–C": 5373.3, "Molière": 6741.7}, {"distance_Å": 0.5, "r²SCAN": 3891.3, "LDA": 3879.0, "PBE0": 3889.0, "ωB97M-V": 3892.5, "Hartree–Fock": 3895.2, "ZBL": 4466.7, "Kr–C": 3827.8, "Molière": 4954.1}, {"distance_Å": 0.6, "r²SCAN": 2104.9, "LDA": 2096.1, "PBE0": 2103.9, "ωB97M-V": 2106.7, "Hartree–Fock": 2110.4, "ZBL": 2449.3, "Kr–C": 2048.5, "Molière": 2762.4}, {"distance_Å": 0.7, "r²SCAN": 1203.5, "LDA": 1196.7, "PBE0": 1203.3, "ωB97M-V": 1205.6, "Hartree–Fock": 1210.4, "ZBL": 1416.0, "Kr–C": 1156.0, "Molière": 1587.4}, {"distance_Å": 0.8, "r²SCAN": 706.4, "LDA": 701.2, "PBE0": 706.7, "ωB97M-V": 708.5, "Hartree–Fock": 713.3, "ZBL": 851.6, "Kr–C": 677.4, "Molière": 931.7}, {"distance_Å": 0.9, "r²SCAN": 429.7, "LDA": 425.5, "PBE0": 430.2, "ωB97M-V": 431.6, "Hartree–Fock": 435.9, "ZBL": 528.6, "Kr–C": 407.9, "Molière": 555.6}, {"distance_Å": 1.0, "r²SCAN": 271.6, "LDA": 268.0, "PBE0": 271.9, "ωB97M-V": 273.1, "Hartree–Fock": 277.1, "ZBL": 337.0, "Kr–C": 250.5, "Molière": 335.5}, {"distance_Å": 1.1, "r²SCAN": 176.6, "LDA": 173.3, "PBE0": 176.9, "ωB97M-V": 177.8, "Hartree–Fock": 181.5, "MP2": 175.7, "CCSD(T)": 177.7, "ZBL": 219.9, "Kr–C": 156.1, "Molière": 204.7}, {"distance_Å": 1.2, "r²SCAN": 116.7, "LDA": 113.7, "PBE0": 116.9, "ωB97M-V": 117.7, "Hartree–Fock": 121.2, "MP2": 115.9, "CCSD(T)": 117.7, "ZBL": 146.6, "Kr–C": 98.38, "Molière": 125.9}, {"distance_Å": 1.3, "r²SCAN": 77.25, "LDA": 74.73, "PBE0": 77.68, "ωB97M-V": 78.41, "Hartree–Fock": 81.86, "MP2": 76.73, "CCSD(T)": 78.25, "ZBL": 99.57, "Kr–C": 62.55, "Molière": 77.96}, {"distance_Å": 1.4, "r²SCAN": 51.05, "LDA": 48.88, "PBE0": 51.51, "ωB97M-V": 52.15, "Hartree–Fock": 55.45, "MP2": 50.6, "CCSD(T)": 52.0, "ZBL": 68.82, "Kr–C": 40.05, "Molière": 48.57}, {"distance_Å": 1.5, "r²SCAN": 33.68, "LDA": 31.55, "PBE0": 34.12, "ωB97M-V": 34.5, "Hartree–Fock": 37.78, "MP2": 33.04, "CCSD(T)": 34.33, "ZBL": 48.32, "Kr–C": 25.8, "Molière": 30.42}, {"distance_Å": 1.6, "r²SCAN": 22.0, "LDA": 19.88, "PBE0": 22.28, "ωB97M-V": 22.54, "Hartree–Fock": 25.92, "MP2": 21.22, "CCSD(T)": 22.33, "ZBL": 34.4, "Kr–C": 16.7, "Molière": 19.13}, {"distance_Å": 1.8, "r²SCAN": 8.611, "LDA": 6.697, "PBE0": 8.745, "ωB97M-V": 8.954, "Hartree–Fock": 12.2, "MP2": 7.668, "CCSD(T)": 8.627, "ZBL": 18.07, "Kr–C": 7.079, "Molière": 7.657}, {"distance_Å": 2.0, "r²SCAN": 2.234, "LDA": 0.596, "PBE0": 2.347, "ωB97M-V": 2.619, "Hartree–Fock": 5.507, "MP2": 1.384, "CCSD(T)": 2.192, "ZBL": 9.867, "Kr–C": 3.04, "Molière": 3.102}, {"distance_Å": 2.2, "r²SCAN": -0.716, "LDA": -2.14, "PBE0": -0.597, "ωB97M-V": -0.241, "Hartree–Fock": 2.011, "MP2": -1.517, "CCSD(T)": -0.808, "ZBL": 5.545, "Kr–C": 1.319, "Molière": 1.27}, {"distance_Å": 2.4, "r²SCAN": -1.846, "LDA": -3.138, "PBE0": -1.72, "ωB97M-V": -1.345, "Hartree–Fock": -0.028, "MP2": -2.646, "CCSD(T)": -2.008, "ZBL": 3.183, "Kr–C": 0.577, "Molière": 0.524}], "closest_approach": {"about": "The turning point of a head-on collision with that energy in the centre-of-mass frame, by interpolating each method's energies.", "values": [{"energy_eV": 1, "distance_Å": {"r²SCAN": 2.064, "LDA": 1.98, "PBE0": 2.071, "ωB97M-V": 2.091, "Hartree–Fock": 2.259, "MP2": 2.019, "CCSD(T)": 2.061, "ZBL": 2.835, "Kr–C": 2.267, "Molière": 2.254}, "formulas'_errors_in_%_of_r²SCAN's_distance": {"ZBL": 37.3, "Kr–C": 9.8, "Molière": 9.2}, "of_the_methods_but_Hartree–Fock": {"spread_in_%_of_r²SCAN's_distance": 5.4, "against_ZBL": "all stop the atoms closer together"}}, {"energy_eV": 3, "distance_Å": {"r²SCAN": 1.966, "LDA": 1.901, "PBE0": 1.971, "ωB97M-V": 1.982, "Hartree–Fock": 2.139, "MP2": 1.932, "CCSD(T)": 1.965, "ZBL": 2.422, "Kr–C": 2.003, "Molière": 2.007}, "formulas'_errors_in_%_of_r²SCAN's_distance": {"ZBL": 23.2, "Kr–C": 1.9, "Molière": 2.1}, "of_the_methods_but_Hartree–Fock": {"spread_in_%_of_r²SCAN's_distance": 4.1, "against_ZBL": "all stop the atoms closer together"}}, {"energy_eV": 10, "distance_Å": {"r²SCAN": 1.771, "LDA": 1.733, "PBE0": 1.774, "ωB97M-V": 1.778, "Hartree–Fock": 1.852, "MP2": 1.752, "CCSD(T)": 1.771, "ZBL": 1.995, "Kr–C": 1.719, "Molière": 1.741}, "formulas'_errors_in_%_of_r²SCAN's_distance": {"ZBL": 12.7, "Kr–C": -2.9, "Molière": -1.7}, "of_the_methods_but_Hartree–Fock": {"spread_in_%_of_r²SCAN's_distance": 2.5, "against_ZBL": "all stop the atoms closer together"}}, {"energy_eV": 30, "distance_Å": {"r²SCAN": 1.528, "LDA": 1.511, "PBE0": 1.531, "ωB97M-V": 1.533, "Hartree–Fock": 1.561, "MP2": 1.522, "CCSD(T)": 1.532, "ZBL": 1.641, "Kr–C": 1.466, "Molière": 1.503}, "formulas'_errors_in_%_of_r²SCAN's_distance": {"ZBL": 7.5, "Kr–C": -4.1, "Molière": -1.6}, "of_the_methods_but_Hartree–Fock": {"spread_in_%_of_r²SCAN's_distance": 1.4, "against_ZBL": "all stop the atoms closer together"}}, {"energy_eV": 100, "distance_Å": {"r²SCAN": 1.237, "LDA": 1.231, "PBE0": 1.238, "ωB97M-V": 1.24, "Hartree–Fock": 1.249, "MP2": 1.236, "CCSD(T)": 1.24, "ZBL": 1.299, "Kr–C": 1.196, "Molière": 1.248}, "formulas'_errors_in_%_of_r²SCAN's_distance": {"ZBL": 5.0, "Kr–C": -3.3, "Molière": 0.8}, "of_the_methods_but_Hartree–Fock": {"spread_in_%_of_r²SCAN's_distance": 0.8, "against_ZBL": "all stop the atoms closer together"}}, {"energy_eV": 300, "distance_Å": {"r²SCAN": 0.978, "LDA": 0.975, "PBE0": 0.978, "ωB97M-V": 0.979, "Hartree–Fock": 0.982, "ZBL": 1.027, "Kr–C": 0.963, "Molière": 1.022}, "formulas'_errors_in_%_of_r²SCAN's_distance": {"ZBL": 5.0, "Kr–C": -1.5, "Molière": 4.6}, "of_the_methods_but_Hartree–Fock": {"spread_in_%_of_r²SCAN's_distance": 0.4, "against_ZBL": "all stop the atoms closer together"}}, {"energy_eV": 1000, "distance_Å": {"r²SCAN": 0.734, "LDA": 0.733, "PBE0": 0.734, "ωB97M-V": 0.735, "Hartree–Fock": 0.735, "ZBL": 0.768, "Kr–C": 0.727, "Molière": 0.787}, "formulas'_errors_in_%_of_r²SCAN's_distance": {"ZBL": 4.6, "Kr–C": -1.0, "Molière": 7.1}, "of_the_methods_but_Hartree–Fock": {"spread_in_%_of_r²SCAN's_distance": 0.2, "against_ZBL": "all stop the atoms closer together"}}, {"energy_eV": 3000, "distance_Å": {"r²SCAN": 0.541, "LDA": 0.54, "PBE0": 0.541, "ωB97M-V": 0.541, "Hartree–Fock": 0.541, "ZBL": 0.565, "Kr–C": 0.538, "Molière": 0.586}, "formulas'_errors_in_%_of_r²SCAN's_distance": {"ZBL": 4.5, "Kr–C": -0.5, "Molière": 8.3}, "of_the_methods_but_Hartree–Fock": {"spread_in_%_of_r²SCAN's_distance": 0.1, "against_ZBL": "all stop the atoms closer together"}}]}, "momentum_transfer_cross_section": {"about": "The classical scattering integral of 1 − cos θ over the impact area, at that energy in the centre-of-mass frame, by our own quadrature. A calculated curve counts only where it's positive, so the pair's attraction is left out. The nuclear stopping is the energy that the moving atom loses to one at rest, integrated over the impact area, and so is that area times half its loss in a head-on collision. It's for the elements' mean masses, and leaves out electronic stopping.", "values": [{"energy_eV": 100, "area_Å²": {"r²SCAN": 5.53, "LDA": 5.47, "PBE0": 5.54, "ωB97M-V": 5.56, "Hartree–Fock": 5.65, "MP2": 5.52, "CCSD(T)": 5.56, "ZBL": 6.08, "Kr–C": 5.07, "Molière": 5.45}, "formulas'_errors_in_%_of_r²SCAN's_area": {"ZBL": 10.0, "Kr–C": -8.2, "Molière": -1.3}, "nuclear_stopping": {"Sn on Hf": {"energy_in_the_laboratory_eV": 167, "eV_Å²": {"r²SCAN": 442.0, "ZBL": 486.0}}, "Hf on Sn": {"energy_in_the_laboratory_eV": 250, "eV_Å²": {"r²SCAN": 664.0, "ZBL": 730.0}}}}, {"energy_eV": 300, "area_Å²": {"r²SCAN": 3.54, "LDA": 3.52, "PBE0": 3.54, "ωB97M-V": 3.55, "Hartree–Fock": 3.57, "ZBL": 3.86, "Kr–C": 3.37, "Molière": 3.75}, "formulas'_errors_in_%_of_r²SCAN's_area": {"ZBL": 9.1, "Kr–C": -4.9, "Molière": 5.8}, "nuclear_stopping": {"Sn on Hf": {"energy_in_the_laboratory_eV": 500, "eV_Å²": {"r²SCAN": 849.0, "ZBL": 926.0}}, "Hf on Sn": {"energy_in_the_laboratory_eV": 751, "eV_Å²": {"r²SCAN": 1280.0, "ZBL": 1390.0}}}}, {"energy_eV": 1000, "area_Å²": {"r²SCAN": 2.03, "LDA": 2.02, "PBE0": 2.03, "ωB97M-V": 2.03, "Hartree–Fock": 2.03, "ZBL": 2.22, "Kr–C": 1.98, "Molière": 2.3}, "formulas'_errors_in_%_of_r²SCAN's_area": {"ZBL": 9.6, "Kr–C": -2.1, "Molière": 13.3}, "nuclear_stopping": {"Sn on Hf": {"energy_in_the_laboratory_eV": 1665, "eV_Å²": {"r²SCAN": 1620.0, "ZBL": 1770.0}}, "Hf on Sn": {"energy_in_the_laboratory_eV": 2504, "eV_Å²": {"r²SCAN": 2430.0, "ZBL": 2670.0}}}}, {"energy_eV": 3000, "area_Å²": {"r²SCAN": 1.14, "LDA": 1.14, "PBE0": 1.14, "ωB97M-V": 1.14, "Hartree–Fock": 1.15, "ZBL": 1.25, "Kr–C": 1.13, "Molière": 1.34}, "formulas'_errors_in_%_of_r²SCAN's_area": {"ZBL": 9.1, "Kr–C": -1.5, "Molière": 16.8}, "nuclear_stopping": {"Sn on Hf": {"energy_in_the_laboratory_eV": 4995, "eV_Å²": {"r²SCAN": 2740.0, "ZBL": 2990.0}}, "Hf on Sn": {"energy_in_the_laboratory_eV": 7511, "eV_Å²": {"r²SCAN": 4120.0, "ZBL": 4500.0}}}}]}, "electronic_states": {"about": "In r²SCAN. The screening is the energy as a share of the bare nuclei's repulsion. The spin is the excess of electrons with one spin over those with the other, or 2S. Where S² is well over S(S + 1), the determinant mixes several spin states, and its spin needn't be the true ground state's. Other methods' spins are given where their lowest configuration's differs. A dipole is positive if the second atom's end is. The next configuration's energy is over the lowest's, and is given only where one that was run lies within 1 eV. It has to differ in its numbers of σ, π, δ or φ electrons, or of doubly filled orbitals.", "values": [{"distance_Å": 0.4, "screening": 0.0617, "electrons": "42 σ, 52 π, 24 δ, 4 φ", "spin": 0, "S²": 0.0, "highest_filled_level_eV": -4.91, "dipole_D": 2.45, "spin_in_other_methods": {"Hartree–Fock": 2}, "next_configuration_eV": 0.16, "starts_tried": 12}, {"distance_Å": 0.45, "screening": 0.0477, "electrons": "42 σ, 52 π, 24 δ, 4 φ", "spin": 0, "S²": 0.0, "highest_filled_level_eV": -4.28, "dipole_D": 1.72, "spin_in_other_methods": {"Hartree–Fock": 2}, "next_configuration_eV": 0.02, "starts_tried": 14}, {"distance_Å": 0.5, "screening": 0.0375, "electrons": "43 σ, 51 π, 24 δ, 4 φ", "spin": 2, "S²": 2.01, "highest_filled_level_eV": -4.03, "dipole_D": 3.76, "next_configuration_eV": 0.32, "starts_tried": 17}, {"distance_Å": 0.6, "screening": 0.0244, "electrons": "44 σ, 50 π, 24 δ, 4 φ", "spin": 2, "S²": 2.03, "highest_filled_level_eV": -4.13, "dipole_D": 5.55, "next_configuration_eV": 0.17, "starts_tried": 21}, {"distance_Å": 0.7, "screening": 0.0163, "electrons": "44 σ, 50 π, 24 δ, 4 φ", "spin": 2, "S²": 2.02, "highest_filled_level_eV": -4.08, "dipole_D": 4.13, "next_configuration_eV": 0.42, "starts_tried": 21}, {"distance_Å": 0.8, "screening": 0.0109, "electrons": "44 σ, 51 π, 23 δ, 4 φ", "spin": 2, "S²": 2.02, "highest_filled_level_eV": -4.33, "dipole_D": 4.73, "next_configuration_eV": 0.22, "starts_tried": 21}, {"distance_Å": 0.9, "screening": 0.00746, "electrons": "44 σ, 51 π, 23 δ, 4 φ", "spin": 2, "S²": 2.04, "highest_filled_level_eV": -4.32, "dipole_D": 4.54, "next_configuration_eV": 0.12, "starts_tried": 22}, {"distance_Å": 1.0, "screening": 0.00524, "electrons": "44 σ, 52 π, 22 δ, 4 φ", "spin": 2, "S²": 2.01, "highest_filled_level_eV": -4.56, "dipole_D": 6.2, "next_configuration_eV": 0.3, "starts_tried": 24}, {"distance_Å": 1.1, "screening": 0.00375, "electrons": "44 σ, 52 π, 22 δ, 4 φ", "spin": 2, "S²": 2.01, "highest_filled_level_eV": -4.43, "dipole_D": 6.22, "spin_in_other_methods": {"Hartree–Fock": 4}, "next_configuration_eV": 0.19, "starts_tried": 20}, {"distance_Å": 1.2, "screening": 0.0027, "electrons": "44 σ, 52 π, 22 δ, 4 φ", "spin": 2, "S²": 2.02, "highest_filled_level_eV": -4.35, "dipole_D": 5.97, "spin_in_other_methods": {"Hartree–Fock": 4}, "next_configuration_eV": 0.03, "starts_tried": 52}, {"distance_Å": 1.3, "screening": 0.00194, "electrons": "45 σ, 52 π, 21 δ, 4 φ", "spin": 2, "S²": 2.02, "highest_filled_level_eV": -4.88, "dipole_D": 3.55, "spin_in_other_methods": {"Hartree–Fock": 4}, "next_configuration_eV": 0.26, "starts_tried": 52}, {"distance_Å": 1.4, "screening": 0.00138, "electrons": "45 σ, 52 π, 21 δ, 4 φ", "spin": 2, "S²": 2.02, "highest_filled_level_eV": -4.82, "dipole_D": 3.36, "spin_in_other_methods": {"MP2": 0}, "next_configuration_eV": 0.21, "starts_tried": 52}, {"distance_Å": 1.5, "screening": 0.000975, "electrons": "45 σ, 52 π, 21 δ, 4 φ", "spin": 2, "S²": 2.02, "highest_filled_level_eV": -4.43, "dipole_D": 3.12, "spin_in_other_methods": {"LDA": 0, "PBE0": 0, "ωB97M-V": 0, "MP2": 0, "CCSD(T)": 0}, "next_configuration_eV": 0.07, "starts_tried": 46}, {"distance_Å": 1.6, "screening": 0.000679, "electrons": "46 σ, 52 π, 20 δ, 4 φ", "spin": 0, "S²": 0.71, "highest_filled_level_eV": -4.7, "dipole_D": 2.31, "spin_in_other_methods": {"Hartree–Fock": 2}, "next_configuration_eV": 0.11, "starts_tried": 45}, {"distance_Å": 1.8, "screening": 0.000299, "electrons": "46 σ, 52 π, 20 δ, 4 φ", "spin": 0, "S²": 0.32, "highest_filled_level_eV": -4.72, "dipole_D": 1.5, "next_configuration_eV": 0.48, "starts_tried": 40}, {"distance_Å": 2.0, "screening": 8.62e-05, "electrons": "46 σ, 52 π, 20 δ, 4 φ", "spin": 0, "S²": 0.0, "highest_filled_level_eV": -4.8, "dipole_D": 1.72, "next_configuration_eV": 0.61, "starts_tried": 39}, {"distance_Å": 2.2, "screening": -3.04e-05, "electrons": "46 σ, 52 π, 20 δ, 4 φ", "spin": 0, "S²": 0.0, "highest_filled_level_eV": -4.78, "dipole_D": 2.39, "spin_in_other_methods": {"Hartree–Fock": 2}, "next_configuration_eV": 0.37, "starts_tried": 37}, {"distance_Å": 2.4, "screening": -8.55e-05, "electrons": "46 σ, 52 π, 20 δ, 4 φ", "spin": 0, "S²": 0.0, "highest_filled_level_eV": -4.43, "dipole_D": 2.85, "spin_in_other_methods": {"ωB97M-V": 2, "Hartree–Fock": 4}, "next_configuration_eV": 0.03, "starts_tried": 44}]}, "convergence_with_the_basis": [{"distance_Å": 0.5, "r²SCAN_eV": {"double_zeta": 3929.9, "triple_zeta": 3891.3, "quadruple_zeta": 3878.8}, "triple_over_quadruple_in_%": 0.3}, {"distance_Å": 1.0, "r²SCAN_eV": {"double_zeta": 278.0, "triple_zeta": 271.6, "quadruple_zeta": 269.9}, "triple_over_quadruple_in_%": 0.6}, {"distance_Å": 1.5, "r²SCAN_eV": {"double_zeta": 34.04, "triple_zeta": 33.68, "quadruple_zeta": 33.32}, "triple_over_quadruple_in_%": 1.1}, {"distance_Å": 2.0, "r²SCAN_eV": {"double_zeta": 2.233, "triple_zeta": 2.234, "quadruple_zeta": 2.204}, "triple_over_quadruple_in_%": 1.4}], "against_VASP": {"about": "How close VASP's PAW files can come. These are other runs than those above: r²SCAN without spin and with Fermi smearing of 0.3 eV, for the pair and its atoms, so that both codes treat spin and occupations alike. The values are free energies. VASP had its PBE-made files, a cubic box of 11 Å and the stated cutoff. Its error is against PySCF with all electrons, and includes those of its frozen cores, its overlapping spheres, its cutoff and its box, and that of PySCF's basis. The box's reached 3.5% in tests with Cs, at 3 eV. VASP's error is given as a percentage only where the all-electron repulsion is over 3 eV. A null is a run that didn't converge or finish, as VASP's may not where its spheres overlap far.", "values": [{"distance_Å": 1.1, "all_electrons_eV": 176.5, "VASP_eV": {"Sn and Hf at 400 eV": 44.38, "Sn_d and Hf_pv at 400 eV": 126.4, "Sn_sv_GW and Hf_sv_GW at 900 eV": 191.0}, "error_in_%": {"Sn and Hf at 400 eV": -74.9, "Sn_d and Hf_pv at 400 eV": -28.4, "Sn_sv_GW and Hf_sv_GW at 900 eV": 8.2}}, {"distance_Å": 1.2, "all_electrons_eV": 116.5, "VASP_eV": {"Sn and Hf at 400 eV": 35.32, "Sn_d and Hf_pv at 400 eV": 86.76, "Sn_sv_GW and Hf_sv_GW at 900 eV": 123.9}, "error_in_%": {"Sn and Hf at 400 eV": -69.7, "Sn_d and Hf_pv at 400 eV": -25.5, "Sn_sv_GW and Hf_sv_GW at 900 eV": 6.3}}, {"distance_Å": 1.3, "all_electrons_eV": 77.2, "VASP_eV": {"Sn and Hf at 400 eV": 27.86, "Sn_d and Hf_pv at 400 eV": 59.6, "Sn_sv_GW and Hf_sv_GW at 900 eV": 80.78}, "error_in_%": {"Sn and Hf at 400 eV": -63.9, "Sn_d and Hf_pv at 400 eV": -22.8, "Sn_sv_GW and Hf_sv_GW at 900 eV": 4.6}}, {"distance_Å": 1.4, "all_electrons_eV": 51.07, "VASP_eV": {"Sn and Hf at 400 eV": 21.65, "Sn_d and Hf_pv at 400 eV": 40.96, "Sn_sv_GW and Hf_sv_GW at 900 eV": 52.83}, "error_in_%": {"Sn and Hf at 400 eV": -57.6, "Sn_d and Hf_pv at 400 eV": -19.8, "Sn_sv_GW and Hf_sv_GW at 900 eV": 3.4}}, {"distance_Å": 1.5, "all_electrons_eV": 33.57, "VASP_eV": {"Sn and Hf at 400 eV": 16.48, "Sn_d and Hf_pv at 400 eV": 28.1, "Sn_sv_GW and Hf_sv_GW at 900 eV": 34.47}, "error_in_%": {"Sn and Hf at 400 eV": -50.9, "Sn_d and Hf_pv at 400 eV": -16.3, "Sn_sv_GW and Hf_sv_GW at 900 eV": 2.7}}, {"distance_Å": 1.6, "all_electrons_eV": 21.79, "VASP_eV": {"Sn and Hf at 400 eV": 12.19, "Sn_d and Hf_pv at 400 eV": 19.05, "Sn_sv_GW and Hf_sv_GW at 900 eV": 22.24}, "error_in_%": {"Sn and Hf at 400 eV": -44.1, "Sn_d and Hf_pv at 400 eV": -12.6, "Sn_sv_GW and Hf_sv_GW at 900 eV": 2.0}}, {"distance_Å": 1.8, "all_electrons_eV": 8.334, "VASP_eV": {"Sn and Hf at 400 eV": 5.547, "Sn_d and Hf_pv at 400 eV": 7.766, "Sn_sv_GW and Hf_sv_GW at 900 eV": 8.366}, "error_in_%": {"Sn and Hf at 400 eV": -33.4, "Sn_d and Hf_pv at 400 eV": -6.8, "Sn_sv_GW and Hf_sv_GW at 900 eV": 0.4}}, {"distance_Å": 2.0, "all_electrons_eV": 1.93, "VASP_eV": {"Sn and Hf at 400 eV": 1.086, "Sn_d and Hf_pv at 400 eV": 1.804, "Sn_sv_GW and Hf_sv_GW at 900 eV": 1.866}}, {"distance_Å": 2.2, "all_electrons_eV": -1.075, "VASP_eV": {"Sn and Hf at 400 eV": -1.354, "Sn_d and Hf_pv at 400 eV": -1.117, "Sn_sv_GW and Hf_sv_GW at 900 eV": -1.123}}, {"distance_Å": 2.4, "all_electrons_eV": -2.332, "VASP_eV": {"Sn and Hf at 400 eV": -2.414, "Sn_d and Hf_pv at 400 eV": -2.34, "Sn_sv_GW and Hf_sv_GW at 900 eV": -2.35}}]}, "run_times": ["a free atom's levels in PySCF, in r²SCAN and then Hartree–Fock, to choose its frozen core, 2 runs (1 atoms): 9 to 20 s each on 16 vCPUs (AMD EPYC).", "all-electron runs of a free atom in PySCF: a search of its configurations in r²SCAN, and then LDA, PBE0, ωB97M-V, Hartree–Fock, MP2 and CCSD(T), 2 runs (1 atoms): 31 to 657 s each on 16 vCPUs (AMD EPYC).", "all-electron runs of the pair at each distance in PySCF: a search of its configurations in r²SCAN, and then LDA, PBE0, ωB97M-V, Hartree–Fock, MP2 and CCSD(T) (2 atoms): 13,631 s on 32 vCPUs (Intel Xeon).", "a search of the pair's configurations, in all-electron Hartree–Fock in PySCF (2 atoms): 9,201 s on 32 vCPUs (AMD EPYC).", "all-electron runs of a free atom in PySCF, from each high-spin filling of its s and d orbitals: r²SCAN, LDA, PBE0, ωB97M-V, Hartree–Fock, MP2 and CCSD(T) (1 atoms): 282 s on 16 vCPUs (AMD EPYC).", "all-electron r²SCAN single points without spin in PySCF, of the pair and its atoms (2 atoms): 400 s on 16 vCPUs (AMD EPYC)."]}